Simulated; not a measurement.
{"material": "P4/mmm MnGa(001) on P4/nmm BiOCl(001)", "family": "metals on semiconductors and insulators", "design": {"substrate": "BiOCl", "film": "MnGa", "fit": 1}, "method": "One abrupt interface between two stoichiometric slabs in vacuum, at 0 K, with the film strained to the substrate. Indices are on the axes of each space group's standard setting. Each crystal was relaxed beforehand in r²SCAN+rVV10 in VASP. The learned potential PET-MAD ranked its faces and endings, and with D3 chose the arrangement, and but for magnetic metals and some other magnets set the film's thinning and inner displacements and each slab's far face, which DFT holds as they are. r²SCAN+rVV10 in our DFT code (PAW, 480 eV, dipole correction) relaxed up to 6 Å on each side of the interface, and the same atoms of each slab alone, for up to three pairs of endings. The values are those of the pair with the highest work of separation less the cost of its two cuts, which is the potential's less what the bare slabs gain in DFT. Band edges are those of the unstrained bulk crystals in HSE06, plus any spin–orbit shift, lined up by the atoms' potentials in each slab's middle, and followed to the interface along any field there. The spin–orbit shifts of BiOCl are HSE06's own, on that build. They're how far the whole zone's edges move, against the mean potential, when the coupling is turned on.", "check_against_measurements": {"summary": "The barriers were compared with published measurements on 249 pairs, whatever face was measured and with a pair's two barriers related by its measured gap, and were 0.45 eV off for electrons and 0.53 for holes (root mean square), with the largest misses on wide gaps. Their differences between two substrates under one metal beat predicting none, though for electrons only narrowly without the gaps of over 5 eV, but those between two metals on one substrate didn't: they were 0.44 eV off against 0.38, though 70% of those measured at 0.2 eV or more had the right sign. The works were compared with those of 62 pairs, mostly from liquid drops on ceramics or glass and then raised by 28% (the median by which the solid metals' calculated surface energies exceed their liquids' measured surface tensions), and were 0.76 J/m² too high on average, most of all on nitrides, SiC and diamond, and their differences were worse than predicting none (1.04 against 0.54 J/m²). The dipole is unchecked. Where two metals' barriers were calculated to differ by 0.65 eV or more, the measured difference was typically a third of that, so a ranking of metals is the calculation's, and may not hold in real contacts. The 25 electron barriers that were calculated at 0.6 eV or less, with 1.5 eV or more for holes, were 0.5 eV too low on average. About a fifth of the library was added after this comparison: most of its magnets, ordered alloys and semimetals, every crystal of over 24 atoms, and those with Pr, Nd or a noble gas. Eleven electron barriers with those metals, seven of them Cr's, were then 0.77 eV off, or 0.43 without Cr on BN, which was 2.2 eV too low. Three more were stopped unfinished.", "properties": {"electron barrier": {"bar": "missed, with an error in a change of substrate of 0.63 eV, against a bar of 0.40 and 1.31 for predicting no change", "least_change_taken_as_resolved": "0.65 eV"}, "hole barrier": {"bar": "missed, with an error in a change of substrate of 0.80 eV, against a bar of 0.40 and 1.71 for predicting no change", "least_change_taken_as_resolved": "0.8 eV"}}, "failed": {"a barrier's change between two metals on one substrate": "an error of 0.44 eV, against a bar of 0.40 and 0.38 for predicting no change", "work of separation": "an error in a change of 1.04 J/m², against a bar of 0.45 and 0.54 for predicting no change"}}, "known_limit": "Against measurements of liquid metals on crystals with a gap, this method's works of separation did worse than predicting no change. They are those of ideal, clean faces, and can be many times the measured ones, above all on diamond, SiC and nitrides.", "warnings": ["r²SCAN often makes a magnetic metal's moments too large, as it may MnGa's.", "Nothing tests how far the two crystals would react in time, or whether this interface could be grown. Other faces, endings or oxygen contents can give very different values."], "caution": "Some of these results are doubtful; see the notes after them.", "substrate": {"formula": "BiOCl", "space_group": "P4/nmm", "lattice_lengths_A": [3.893, 3.893, 7.352], "face": "(001)", "cells_in_the_ending": 1, "outer_planes_before_relaxing": "Cl, Bi at 1.3 Å, O₂ at 2.6 Å", "on_the_relaxed_bare_face": "each element's outermost atom lies at a depth of 0.0 Å for Cl, 1.4 Å for Bi and 2.6 Å for O", "hse06_gap_eV": 3.24, "r2scan_rvv10_gap_without_spin_orbit_coupling_eV": 3.0, "spin_orbit_coupling_included": true, "bare_ionisation_energy_eV": 8.22, "bare_electron_affinity_eV": 4.98}, "film": {"formula": "MnGa", "space_group": "P4/mmm", "lattice_lengths_A": [2.766, 2.766, 3.642], "face": "(001)", "cells_in_the_ending": 1, "outer_planes_before_relaxing": "Mn, Ga at 1.8 Å", "on_the_relaxed_bare_face": "each element's outermost atom lies at a depth of 0.0 Å for Mn and 1.8 Å for Ga", "note": "The lattice lengths are the unstrained crystal's, and the bare levels the strained film's.", "bare_work_function_eV": null}, "fit": "2 cells of MnGa(001) on 1 of BiOCl(001), with [1-10] along [100], in 15.2 Å² and 34 atoms; the film is strained by −0.5% and −0.5% in the plane and +0.5% along its normal", "values": {"electron_barrier_eV": null, "hole_barrier_eV": null, "work_of_separation_J_per_m2": 0.51, "shortest_distance_across_A": 2.92, "interface_dipole_eV": null}, "standard_errors": {"electron_barrier_eV": null, "hole_barrier_eV": null, "interface_dipole_eV": null}, "definitions": {"electron_barrier_eV": "The substrate's conduction edge less the Fermi level.", "hole_barrier_eV": "The Fermi level less the substrate's valence edge.", "work_of_separation_J_per_m2": "The energy to part the interface into two relaxed slabs, with the film still strained.", "shortest_distance_across_A": "The shortest distance between an atom of the substrate and one of the film.", "interface_dipole_eV": "How far joining raises the film's levels against the substrate's, from where a common vacuum level puts them.", "standard_errors": "Rough allowances for tied endings, a field in a slab, charge in r²SCAN's bands or a semimetal's gap on the k-mesh. They aren't statistical, and leave out the method's own error."}, "search": ["the learned potential PET-MAD, with D3's dispersion, relaxed 32 placings of 2 pairs of endings, and has a work of separation of 1.57 J/m² for this one", "BiOCl ends, before relaxing and in one cell of its face, in Cl, Bi at 1.3 Å, O₂ at 2.6 Å", "MnGa ends, before relaxing and in one cell of its face, in Mn, Ga at 1.8 Å", "the potential has no spin, and was given V in place of Mn", "in the search, magnetic MnGa kept its bulk's structure throughout"], "other_endings": null, "bonding": "shortest distance across 2.92 Å (Mn–Cl, the film's atom first); contacts within 1.17 times their covalent radii and 0.7 Å of both atoms' shortest: none", "magnetism": ["bulk MnGa is antiferromagnetic, with 3.4 µB on Mn, which came lowest from 6 collinear starts in VASP's r²SCAN before it was relaxed, by 32 meV for each magnetic atom; longer and non-collinear orders weren't tried, and the real crystal's may differ", "in our DFT code's spheres, which differ from VASP's, its magnetic atoms nearest the interface have 3.7 µB on Mn, against 3.9 µB on Mn at the bare face; inside the slab they have 3.4 µB on Mn", "MnGa's cells are counted as magnetic ones, and its slab's moments needn't cancel", "with spins started as in the bulk, the joined cell has 0.9 µB, and its parts 2.0"], "moments_of_the_structures_atoms_bohr_magnetons": null, "structure": {"cell_A": [[3.893, 0.0, 0.0], [0.0, 3.893, 0.0], [0.0, 0.0, 48.0]], "symbols": "Cl Bi O O Bi Cl Cl Bi O O Bi Cl Cl Bi O O Bi Cl Ga Mn Ga Mn Ga Mn Ga Mn Ga Mn Ga Mn Ga Mn Ga Mn", "substrate_atoms": 18, "positions_from_the_learned_potential_A": [[1.95, 0.0, 6.81], [3.89, 1.95, 8.19], [3.89, 0.0, 9.44], [1.94, 1.95, 9.44], [1.94, 0.0, 10.69], [0.0, 1.95, 12.03], [1.95, 0.0, 14.2], [0.0, 1.95, 15.53], [0.0, 0.0, 16.79], [1.95, 1.95, 16.79], [1.95, 0.0, 18.05], [0.0, 1.95, 19.38], [1.95, 0.0, 21.55], [3.89, 1.95, 22.79], [0.0, 0.0, 24.1], [1.95, 1.95, 24.1], [1.95, 0.0, 25.28], [3.89, 1.95, 26.9], [3.89, 1.96, 41.19], [3.89, 0.01, 39.36], [3.89, 1.96, 37.53], [3.89, 0.01, 35.7], [3.89, 1.96, 33.87], [3.89, 0.01, 32.04], [3.89, 1.96, 30.21], [3.89, 0.01, 28.38], [1.94, 0.01, 41.19], [1.94, 1.96, 39.36], [1.94, 0.01, 37.53], [1.94, 1.96, 35.7], [1.94, 0.01, 33.87], [1.94, 1.96, 32.04], [1.94, 0.01, 30.21], [1.94, 1.96, 28.38]], "relaxed_positions_A": [[1.95, 0.0, 6.81], [3.89, 1.95, 8.19], [3.89, 0.0, 9.44], [1.94, 1.95, 9.44], [1.94, 0.0, 10.69], [0.0, 1.95, 12.03], [1.95, 0.0, 14.2], [0.0, 1.95, 15.53], [0.0, 0.0, 16.79], [1.95, 1.95, 16.79], [1.95, 0.0, 18.05], [0.0, 1.95, 19.38], [1.95, 0.0, 21.55], [3.89, 1.95, 22.88], [0.0, 0.0, 24.15], [1.95, 1.94, 24.15], [1.95, -0.0, 25.38], [3.9, 1.94, 26.82], [3.86, 1.97, 41.8], [3.86, 0.02, 39.97], [3.86, 1.97, 38.14], [3.86, 0.02, 36.31], [3.86, 1.97, 34.48], [3.86, 0.02, 32.64], [3.86, 1.97, 30.81], [3.86, 0.02, 29.03], [1.91, 0.02, 41.8], [1.91, 1.97, 39.97], [1.91, 0.02, 38.14], [1.91, 1.97, 36.31], [1.91, 0.02, 34.48], [1.91, 1.97, 32.64], [1.91, 0.02, 30.8], [1.91, 1.97, 29.03]], "largest_force_eV_per_A": 0.047}, "notes_on_the_results": {"warnings": ["The Fermi level has reached r²SCAN's own conduction band, whose carriers hold it back, so the barriers are less sure. The edges are read just behind the relaxed atoms.", "Real MnGa of this structure is a ferromagnet (arXiv:1309.0298), unlike this order.", "The comparison with measurements had no search of the whole zone, and took every spin–orbit shift from r²SCAN, so it doesn't test how the edges of BiOCl are found here."], "why_null": "Values of bare_work_function_eV, electron_barrier_eV, hole_barrier_eV, interface_dipole_eV, other_endings and moments_of_the_structures_atoms_bohr_magnetons that aren't known to be sound are left out."}, "run_times": ["structure search with the learned potential PET-MAD and D3 (34 atoms): 64 s on 16 vCPUs (Intel Xeon).", "r²SCAN+rVV10 potentials and edges of a bulk crystal in our DFT code (6 atoms): 4 s on 16 vCPUs (AMD EPYC).", "HSE06 band edges of a bulk crystal in our DFT code (6 atoms): 6 s on 16 vCPUs (AMD EPYC).", "r²SCAN+rVV10 relaxation of a slab in our DFT code, 5 runs (16 to 34 atoms): 13 to 331 s each on 16 vCPUs (AMD EPYC, Intel Xeon).", "r²SCAN+rVV10 single point of a slab in our DFT code, 5 runs (16 to 34 atoms): 11 to 156 s each on 16 vCPUs (AMD EPYC).", "HSE06 band edges of BiOCl, at listed points and over the zone, in our DFT code (6 atoms): 12 s on 16 vCPUs (AMD EPYC).", "HSE06 band edges of BiOCl over the zone, without and with spin–orbit coupling, each started from r²SCAN, in our DFT code (6 atoms): 32 s on 16 vCPUs (Intel Xeon)."]}